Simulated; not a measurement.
{"formula": "MnO2", "space_group": "C2/m", "property": "surface energy and band edges", "of": {"face": "(2 0 1)", "termination": "half a plane of O, with MnO at 1.19 Å beneath it as cut"}, "method": {"name": "r²SCAN+U (U = 1.7 eV on Mn) on a slab, with HSE06 for the band edges that are marked so", "program": "dft"}, "notes": ["The cut leaves half of one plane on each side, and a face that ends in a whole plane can have very different values.", "The cut breaks 8.4 Mn–O (1.89 Å) bonds per nm², for the two new faces together.", "With a U, the d or f electrons at a face may have several states, and no other was sought.", "The slab is bare and stoichiometric. A learned potential (PET-OMat) chose its cut and starting positions, from which r²SCAN+U relaxed it, with its middle held.", "The remaining notes are on the crystal's structure and ground state.", "In our tests on oxides, the gap in r²SCAN with a U missed measured ones by 0.5 eV on average, and was about as often too wide as too narrow.", "r²SCAN+U can choose the wrong magnetic order, or give one to a crystal that really has none."], "caution": "Some of these results are doubtful; see the notes after them.", "values": {"surface_energy_J_per_m2": null, "ionisation_energy_eV": null, "electron_affinity_eV": null}, "structure": {"cell": {"a": 13.619, "b": 2.87, "c": 4.467, "beta": 92.57}, "sites": [["Mn", "2a", 0, 0, 0], ["Mn", "4i", 0.3412, 0, 0.4788], ["O", "4i", 0.0994, 0, 0.3104], ["O", "4i", 0.2281, 0, 0.7148], ["O", "4i", 0.4378, 0, 0.1873]], "relaxed_in": "r²SCAN+U (U = 1.7 eV on Mn)", "starting_structure": "a calculated one from the Materials Project", "slab": {"atoms": 45, "thickness_A": 18.3, "surface_cell": {"a": 2.87, "b": 8.43, "gamma": 80.2}}}, "ground_state": {"method": "r²SCAN+U", "program": "dft", "energy_above_hull_meV_per_atom": 0, "magnetic_order": "ferrimagnetic"}, "notes_on_the_results": {"notes": ["The slab, or the cell that it's set against, may not have kept the crystal's state of spins and orbitals, since the slab has under a quarter of that cell's gap. So its figures are unreliable, and none is given as a value."], "on_the_method": {"known_error": "None applies, since it gives no value."}}, "run_times": {"this_property": ["The learned potential PET-OMat, first guess at the structure, which DFT may not use (9 atoms): 9 s on 4 vCPUs (AMD EPYC).", "The learned potential PET-OMat, screening and relaxations of candidate slabs, 3 runs (at most 96 atoms): from 88 s (1 face) to 7.6 min (14 faces) on 16 vCPUs (AMD EPYC), summing to 11 min.", "r²SCAN+U relaxation in a fixed cell, 7 runs (spin-polarised, cell with vacuum): from 37 s (27 atoms, 12 k-points, 7 steps) to 3.0 min (45 atoms, 65 k-points, 6 steps) on 16 vCPUs (Intel Xeon), summing to 9.6 min.", "r²SCAN+U single point, 11 runs (spin-polarised): from 7 s (9 atoms, 400 k-points) to 6.5 min (45 atoms, 133 k-points, cell with vacuum) on 16 vCPUs, summing to 20 min.", "r²SCAN+U single point, 3 runs (spin-polarised): from 24 s (9 atoms, 126 k-points) to 56 s (27 atoms, 12 k-points, cell with vacuum) on 4 vCPUs (Intel Xeon), summing to 1.9 min.", "HSE06 single point with band energies (9 atoms, 100 k-points, bands at 6 k-points, spin-polarised): 23 s on 16 vCPUs (AMD EPYC).", "r²SCAN+U single point with band energies (9 atoms, 100 k-points, bands at 1 k-point, spin-polarised): 9 s on 4 vCPUs (Intel Xeon).", "r²SCAN+U single point with band energies, 2 runs (45 atoms, bands at 44 k-points, spin-polarised, cell with vacuum): 2.6 min (40 k-points) and 4.0 min (50 k-points) on 16 vCPUs (Intel Xeon).", "HSE06 single point, 3 runs (27 atoms, spin-polarised, cell with vacuum): from 2.3 min (12 k-points) to 9.4 min (21 k-points) on 16 vCPUs (Intel Xeon), summing to 14 min.", "Together these used 17 vCPU-hours.", "These runs were for 3 cuts of its faces together."]}}